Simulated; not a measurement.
{"formula": "C6ON4", "space_group": "P2_1/c", "property": "relaxed structure and formation energy", "method": {"name": "r²SCAN+rVV10", "program": "dft", "known_error": "On crystals of molecules or chains in our tests, it missed measured formation enthalpies by 0.07 eV per atom and volumes by 3% on average. Its competing phases and elements may have used any of our builds. Put on one zero, their energies agreed within 0.13 meV per atom in nine of ten, but about one magnetic run in fifty ended in another state."}, "notes": ["The hull is built from a list of measured and predicted phases of these elements, in the same method. Most of those were relaxed by a learned potential and then loosely by DFT, which in a few left the potential's cell as it was.", "The cohesive energy is relative to free atoms, and not to free molecules.", "A label such as C1 counts that element's sites, in the structure's order.", "The formation energy is relative to graphite, O₂ molecules and N₂ molecules.", "Our list of phases has no other structure of this formula, so none was compared.", "In a crystal of molecules, the gap in r²SCAN+rVV10 was typically 35 to 45% narrower than by G₀W₀ in our tests."], "values": {"formation_energy_eV_per_atom": 0.555, "energy_above_hull_meV_per_atom": 761, "cohesive_energy_eV_per_atom": 5.65, "band_gap_eV": 4.74, "gap_is_direct": true, "least_direct_gap_eV": 4.74, "density_g_per_cm3": 1.56, "volume_Å3_per_atom": 13.94, "magnetic_order": "none", "dimensions_of_bonding": 0, "is_polar": false, "nearest_neighbours_Å": {"C–N": 1.15, "C–O": 1.42}, "neighbours": {"C1, C3, C4 and C6": "1 N at 1.15 Å and 1 C at 1.44 Å (N–C–C 175 to 177°)", "C2 and C5": "1 O at 1.42 to 1.43 Å and 3 C at 1.44 to 1.51 Å", "O": "2 C at 1.42 and 1.43 Å (64° apart)", "N1, N2, N3 and N4": "1 C at 1.15 Å"}, "lowest_mixture_of_other_formulas": [{"formula": "C", "share_of_atoms": 0.5}, {"formula": "N2", "space_group": "P4_2/mnm", "share_of_atoms": 0.364, "formation_energy_eV_per_atom": -0.047, "structure_is_from": "the Materials Project"}, {"formula": "CO2", "space_group": "Pa-3", "share_of_atoms": 0.136, "formation_energy_eV_per_atom": -1.384, "structure_is_from": "the Materials Project"}], "energy_above_that_mixture_meV_per_atom": 761}, "measured": ["Measured at 100 K: a = 9.586 Å, b = 6.082 Å, c = 11.994 Å and β = 110.79° (Journal of Organic Chemistry, 2011; COD 4026070). The relaxed volume is 6.2% smaller. In the measured cell, the relaxed fractional coordinates put every atom within 0.15 Å of its measured place.", "Measured: volume 14.86 Å³/atom (100 K, diffraction)."], "structure": {"cell": {"a": 9.422, "b": 5.87, "c": 12.031, "beta": 112.84}, "sites": [["C", "4e", 0.0851, 0.1856, 0.3613], ["C", "4e", 0.2237, 0.0518, 0.393], ["C", "4e", 0.2314, 0.6588, 0.957], ["C", "4e", 0.2394, 0.2041, 0.2018], ["C", "4e", 0.3049, 0.0603, 0.3066], ["C", "4e", 0.3838, 0.643, 0.7948], ["O", "4e", 0.3642, 0.1726, 0.4205], ["N", "4e", 0.0264, 0.7086, 0.673], ["N", "4e", 0.1817, 0.1775, 0.6204], ["N", "4e", 0.2422, 0.6676, 0.5042], ["N", "4e", 0.4447, 0.69, 0.2894]], "relaxed_in": "r²SCAN+rVV10", "before_relaxation": {"source": "a measured one from the Crystallography Open Database", "space_group": "P2_1/c", "cell": {"a": 9.586, "b": 6.082, "c": 11.994, "beta": 110.79}, "sites": [["C", "4e", 0.0819, 0.1745, 0.3567], ["C", "4e", 0.216, 0.042, 0.3851], ["C", "4e", 0.2203, 0.6618, 0.9488], ["C", "4e", 0.2404, 0.1951, 0.197], ["C", "4e", 0.2983, 0.0515, 0.2997], ["C", "4e", 0.3777, 0.6433, 0.786], ["O", "4e", 0.3531, 0.1576, 0.413], ["N", "4e", 0.0246, 0.7202, 0.674], ["N", "4e", 0.1903, 0.1866, 0.6181], ["N", "4e", 0.2279, 0.6718, 0.4963], ["N", "4e", 0.4394, 0.6989, 0.2781]]}}, "notes_on_the_results": {"notes": ["DFT reaches this structure both by itself and after a learned potential has taken the relaxation's first steps. No distortion of lower symmetry was looked for, except any that an order of spins or orbitals brings, so the crystal may be unstable against one.", "Its volume ends 6% smaller than in the measured structure from which it began. The calculation leaves out thermal and zero-point expansion.", "The strongest bonds, judged by their lengths, form separate C₆ON₄ groups, and the shortest contact between those is C–N at 2.89 Å.", "No moments survive from a start with parallel spins.", "The band gap is direct, at Γ."]}, "run_times": {"relaxation_and_ground_state": ["The learned potential PET-MAD, first guess at the structure, which DFT may not use (44 atoms): 21 s on 4 vCPUs (AMD EPYC).", "r²SCAN+rVV10 single point (44 atoms, 18 k-points, spin-polarised): 11 s on 16 vCPUs (AMD EPYC).", "r²SCAN+rVV10 single point (44 atoms, 18 k-points, spin-polarised): 19 s on 4 vCPUs (AMD EPYC 9R45).", "r²SCAN+rVV10 relaxation, 5 runs (44 atoms): from 7 s (18 k-points, 2 steps) to 35 s (18 k-points, 12 steps) on 16 vCPUs, summing to 72 s.", "r²SCAN+rVV10 single point with band energies (44 atoms, 18 k-points, bands at 55 k-points): 3 s on one H100 GPU.", "r²SCAN+rVV10 single point with band energies (44 atoms, 18 k-points, bands at 5 k-points): 16 s on 4 vCPUs (Intel Xeon 6975P-C).", "Together these used 26 vCPU-minutes and 3 s of an H100."]}}